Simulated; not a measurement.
{"material": "amorphous As₃₉Ge₂₄Se₃₇", "family": "selector and phase-change alloys", "design": {"base": "Ge", "second": "Se", "second_percent": 37, "third": "As", "third_percent": 39, "fourth": null, "fourth_percent": 0}, "nominal_atomic_percent": {"As": 39.0, "Ge": 24.0, "Se": 37.0}, "method": "One cell of this glass, which learned potentials quenched from the melt and DFT then relaxed. One cell's values scatter about the glass's. The melts were cooled under a load, which was chosen to bring six trial glasses near their measured densities. So fast a quench leaves more disorder than a real glass has, and the composition may really crystallise or unmix. VASP then calculated the cells in r²SCAN+rVV10 at one k-point, without spin. A cell counts as relaxed if no force is over 0.15 eV/Å. A learned potential proposes how the ions follow a strain or a field, and directions in which it slides are pinned. That can leave one cell's modulus a fifth too high. The moduli are Voigt's averages, an upper bound. Neighbours are counted within 0.4 Å of the sum of their covalent radii but not across four-membered rings, and their means are over the atoms. The mean bond length averages each kind of bond's median. The formation energy is from the elements' crystals and molecules, whose runs had their own cutoff and k-meshes, with no correction. The electrons' responses are plain r²SCAN's. The spectrum is of independent electrons on a finer mesh, with the empty bands raised by HSE06's shift. Tauc's line is fitted where α is 100,000 to 400,000 per cm. The index is at 1550 nm, from that spectrum alone. The index leaves out the defects' absorption, below the Tauc gap or under 0.25 eV in r²SCAN. A nearly gapless cell's index can be a fifth from the others'.", "check_against_measurements": {"summary": "Against measurements on chalcogenide films and glasses, this method's mean error, and its root-mean-square error in a change, were: density 3% low and 4% (32 cases, and 1 with no value); Young's modulus 14% low and 20% (32 cases); index 7% high and 11% (18 cases); dielectric constant κ 4% high and 24% (8 cases, and 2 with no value); Tauc gap 22% low and 29% (27 cases). Over amorphous materials of all sorts, they were 1% high and 2% for 50 bond lengths, and 1% high and 13% for 53 coordination numbers. Between like materials the Tauc gap did no better than predicting no change. There were too few cases to judge dielectric constant κ. No formation energy or thermal conductivity was compared.", "properties": {"density": {"bar": "met", "least_change_taken_as_resolved": "10%"}, "Young's modulus": {"bar": "missed, with an error in a change of 20%, against a bar of 13% and 44% for predicting no change", "least_change_taken_as_resolved": "22%"}, "refractive index": {"bar": "missed, with an error in a change of 11%, against a bar of 3.5% and 22% for predicting no change", "least_change_taken_as_resolved": "13%"}, "mean bond length": {"bar": "missed, with an error in a change of 2.7% among films, against a bar of 2% and 22% for predicting no change", "least_change_taken_as_resolved": "4%"}, "mean coordination number": {"bar": "missed, with an error in a change of 13% (15% among films), against a bar of 10% and 69% for predicting no change", "least_change_taken_as_resolved": "17%"}}, "failed": {"Tauc gap, between like materials": "an error in a change of 29%, against a bar of 9% and 24% for predicting no change"}}, "atoms_in_the_cell": {"As": 40, "Ge": 24, "Se": 38}, "density_g_per_cm3": 4.7, "youngs_modulus_gpa": 28.604, "mean_coordination": 2.863, "mean_bond_length_angstrom": 2.447, "formation_energy_ev_per_atom": -0.045, "refractive_index": 3.398, "tauc_gap_ev": 0.91, "bulk_modulus_gpa": 20.369, "shear_modulus_gpa": 11.297, "hse06_gap_between_levels_at_gamma_ev": 0.523, "failures": ["It gave no response to a field. Its gap in r²SCAN is under 0.25 eV, which is too narrow for a finite field."], "structure_from_the_learned_potential": {"cubic_cell_side_angstrom": 14.026, "positions_angstrom": {"As": [[4.02, 11.263, 10.247], [12.411, 11.158, 0.395], [8.953, 2.348, 11.891], [0.543, 12.354, 0.805], [2.992, 5.511, 6.658], [5.185, 9.99, 13.5], [0.736, 10.801, 4.472], [5.851, 2.253, 3.79], [3.633, 3.185, 4.295], [4.5, 2.797, 10.863], [5.597, 3.064, 13.07], [4.017, 11.736, 2.867], [3.291, 6.665, 8.902], [11.888, 1.446, 0.958], [5.772, 0.579, 7.336], [2.976, 10.936, 13.054], [6.568, 11.823, 0.337], [7.203, 5.168, 10.076], [8.904, 2.327, 5.795], [9.379, 3.618, 7.799], [8.174, 11.517, 11.306], [7.225, 2.896, 9.228], [8.13, 0.132, 6.648], [2.219, 0.571, 2.739], [6.239, 10.656, 2.463], [9.938, 5.127, 0.766], [3.155, 13.348, 13.109], [12.086, 2.341, 10.688], [4.212, 13.752, 1.482], [5.571, 3.014, 7.438], [2.918, 2.807, 1.945], [5.156, 0.164, 4.99], [12.153, 8.51, 10.252], [11.913, 5.508, 2.289], [7.142, 1.059, 13.022], [0.939, 4.207, 2.209], [2.812, 0.967, 5.107], [6.904, 3.652, 5.478], [0.003, 13.604, 2.75], [7.608, 4.416, 12.424]], "Ge": [[6.007, 10.39, 11.267], [13.686, 3.107, 0.343], [12.988, 11.589, 10.827], [4.417, 6.31, 12.556], [4.906, 10.752, 8.007], [11.914, 3.741, 4.003], [4.769, 5.198, 10.354], [4.679, 6.787, 5.398], [11.039, 10.382, 3.683], [1.771, 8.966, 5.886], [13.309, 4.883, 12.64], [9.887, 2.661, 0.143], [6.585, 7.252, 2.197], [2.352, 10.73, 1.348], [5.167, 8.214, 8.325], [2.025, 2.963, 11.208], [10.198, 6.703, 3.556], [11.296, 4.571, 6.33], [1.191, 11.597, 7.908], [13.488, 2.877, 8.69], [9.037, 9.532, 9.86], [1.709, 7.255, 13.926], [7.922, 10.117, 5.367], [10.666, 1.775, 8.726]], "Se": [[10.273, 8.253, 11.67], [10.274, 10.933, 5.82], [6.496, 8.21, 10.362], [3.26, 12.068, 6.774], [4.782, 5.887, 3.211], [8.573, 10.769, 13.554], [9.221, 13.932, 8.817], [1.177, 6.69, 5.596], [4.071, 9.089, 5.212], [12.446, 1.336, 7.189], [11.101, 12.247, 2.145], [8.094, 1.459, 1.174], [1.717, 2.173, 8.938], [11.871, 12.743, 12.602], [13.901, 9.593, 11.636], [11.517, 10.649, 9.176], [13.123, 9.268, 3.562], [6.403, 6.883, 13.73], [2.919, 5.202, 0.037], [10.868, 1.784, 3.161], [1.329, 9.267, 8.26], [13.155, 5.058, 7.775], [2.889, 8.076, 12.02], [0.172, 3.124, 4.204], [7.138, 11.299, 7.576], [8.376, 5.276, 2.656], [9.635, 8.791, 2.564], [13.352, 7.048, 13.626], [4.7, 13.403, 11.147], [11.312, 4.554, 11.303], [2.215, 8.41, 1.912], [10.472, 6.821, 5.883], [6.607, 7.024, 6.804], [0.988, 1.653, 12.99], [7.596, 12.04, 3.8], [0.612, 12.972, 9.793], [13.662, 12.077, 6.175], [0.922, 5.056, 10.93]]}}, "structure_relaxed_by_dft": {"cubic_cell_side_angstrom": 13.984, "positions_angstrom": {"As": [[3.949, 11.236, 10.302], [12.298, 11.162, 0.437], [8.926, 2.195, 11.839], [0.492, 12.318, 0.792], [3.001, 5.467, 6.605], [5.134, 9.882, 13.572], [0.703, 10.726, 4.465], [5.846, 2.142, 3.74], [3.668, 3.183, 4.279], [4.59, 2.792, 10.799], [5.625, 3.089, 13.026], [3.942, 11.713, 2.922], [3.287, 6.633, 8.811], [11.974, 1.391, 0.954], [5.763, 0.671, 7.361], [2.938, 10.825, 13.072], [6.382, 11.817, 0.419], [7.293, 5.272, 10.049], [8.916, 2.167, 5.642], [9.456, 3.449, 7.614], [8.075, 11.558, 11.315], [7.399, 3.05, 9.065], [8.057, 0.02, 6.598], [2.237, 0.551, 2.675], [6.16, 10.627, 2.534], [9.972, 5.154, 0.692], [3.077, 13.241, 13.187], [12.135, 2.185, 10.59], [4.274, 13.674, 1.506], [5.666, 3.116, 7.306], [2.943, 2.817, 1.936], [5.071, 0.118, 5.063], [12.115, 8.426, 10.539], [11.888, 5.637, 2.295], [7.096, 1.011, 13.015], [0.946, 4.206, 2.193], [2.728, 0.987, 5.074], [6.989, 3.623, 5.315], [13.929, 13.69, 2.678], [7.689, 4.363, 12.353]], "Ge": [[5.949, 10.33, 11.325], [13.739, 3.031, 0.312], [12.907, 11.596, 10.891], [4.418, 6.329, 12.419], [4.868, 10.771, 8.073], [11.878, 3.797, 3.947], [4.83, 5.197, 10.246], [4.666, 6.776, 5.324], [10.947, 10.397, 3.684], [1.72, 8.911, 5.901], [13.297, 4.776, 12.568], [9.942, 2.631, 0.095], [6.551, 7.274, 2.082], [2.251, 10.655, 1.407], [5.139, 8.24, 8.269], [2.121, 2.915, 11.078], [10.088, 6.746, 3.508], [11.298, 4.695, 6.275], [1.149, 11.551, 7.927], [13.524, 2.845, 8.623], [9.006, 9.512, 9.969], [1.688, 7.208, 13.848], [7.833, 10.177, 5.351], [10.745, 1.639, 8.599]], "Se": [[10.161, 8.275, 11.877], [10.217, 10.852, 5.844], [6.484, 8.206, 10.306], [3.216, 12.058, 6.806], [4.796, 5.85, 3.157], [8.499, 10.97, 13.615], [9.25, 13.808, 8.732], [1.155, 6.632, 5.568], [4.015, 9.07, 5.19], [12.545, 1.324, 7.046], [11.01, 12.288, 2.197], [8.115, 1.473, 1.175], [1.821, 2.167, 8.799], [11.742, 12.785, 12.616], [13.821, 9.659, 11.848], [11.53, 10.496, 9.267], [12.997, 9.226, 3.524], [6.449, 6.798, 13.579], [2.973, 5.199, 13.975], [10.812, 1.854, 3.13], [1.294, 9.2, 8.268], [13.019, 5.08, 7.901], [2.806, 8.058, 11.91], [0.16, 3.086, 4.177], [7.118, 11.283, 7.646], [8.343, 5.276, 2.538], [9.498, 8.828, 2.538], [13.264, 6.969, 13.511], [4.587, 13.398, 11.192], [11.294, 4.381, 11.264], [2.118, 8.296, 1.925], [10.343, 6.858, 5.874], [6.59, 7.038, 6.747], [1.155, 1.624, 12.9], [7.528, 12.113, 3.8], [0.56, 12.954, 9.803], [13.609, 12.025, 6.161], [0.952, 4.976, 10.835]]}}, "run_times": ["melt and quench on a learned NEP in LAMMPS, and an anneal on PET-MAD-S 1.6, 6 runs (97 to 102 atoms): 843 to 1,295 s each on 4 vCPUs (AMD EPYC, Intel Xeon).", "r²SCAN+rVV10 relaxation in VASP, 6 runs (97 to 102 atoms): 430 to 1,027 s each on 16 vCPUs (AMD EPYC, Intel Xeon).", "r²SCAN response to a field in VASP, 3 runs (97 to 98 atoms): 1,276 to 2,169 s each on 16 vCPUs (AMD EPYC, Intel Xeon).", "r²SCAN+rVV10 force constants in VASP, 3 runs (97 to 98 atoms): 602 to 749 s each on 16 vCPUs (AMD EPYC).", "r²SCAN+rVV10 elastic constants in VASP, 6 runs (97 to 102 atoms): 624 to 915 s each on 16 vCPUs (AMD EPYC, Intel Xeon).", "HSE06 levels in VASP, 4 runs (97 to 102 atoms): 124 to 239 s each on 16 vCPUs (AMD EPYC).", "r²SCAN optical spectrum in VASP, 4 runs (97 to 102 atoms): 379 to 836 s each on 16 vCPUs (AMD EPYC).", "r²SCAN response to a field in VASP, with no result: 61 s on 16 vCPUs (Intel Xeon)."]}